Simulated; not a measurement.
{"film": "Mo", "face": "Mo(321)", "precursor": "MoCl5", "co_reactants": ["B2H6"], "about": "A calculated cycle of thermal atomic layer deposition (ALD), in growth on one face of the film itself, so it says nothing of nucleation on another material. Its values are calculated, and use a measurement only where they say so. The precursor and the process may never have been tried, and volatility wasn't calculated. * marks an adsorbed species, (g) a gas and (s) a solid. Formulas show which atoms are joined, and no multiple bonds.", "caveat": "In rev-vdW-DF2's tests of this slab with Cl, CO and an adatom, a finer k-mesh than the energies' moved an energy of adsorption by up to 0.02 eV (0.9%), a wider cell (where the site was the same) by 0.010 eV (0.5%), and more held layers by 0.007 eV (0.4%), where the percentages are of those energies' mean size.", "series": ["Thermal ALD on Mo(321) with B2H6, in which the metal's precursor changes", "Thermal ALD on Mo(321) from MoCl5, in which the co-reactant changes", "Thermal ALD from MoCl5 and B2H6, in which the film or its face changes"], "conditions": "MoCl5 at 10 Pa for 2 s, then B2H6 at 100 Pa for 10 s, each followed by 5 s in vacuum. Single BH3 units are in equilibrium with larger molecules, which are taken to land as such units with no barrier.", "method": {"slab": "The slab was cut from the crystal at rev-vdW-DF2's lattice (a = 3.149 Å), and is 8.2 Å thick, with its lowest 45% of atoms held. It has narrow (110) terraces, between close-packed steps.", "dft": "Plane-wave PAW DFT in our DFT code. Each adsorbed fragment and each step was calculated alone on a slab about 11 to 14 Å wide. Learned potentials proposed poses and paths, and rev-vdW-DF2 gave the structures and the adsorbates' harmonic vibrations. r²SCAN+rVV10, optB88-vdW and RPBE are single points on those. optB88-vdW is close kin to rev-vdW-DF2, so their agreement shows little. RPBE has no dispersion, and can leave a molecule unbound on those structures, which acts as a false barrier to its landing, so its kinetics means little for bulky precursors.", "network": "The steps were listed by rule: the loss of each ligand, the scissions of small fragments, chosen transfers of H and of ligands, and the ways to volatile products. A step outside that list may be faster. A metal complex or silane that any of our cycles doses is taken only in the pose in which it lands, even where a step makes it on the face. Some have a form that is lower by 0.2 to about 2 eV, so such a step can be far too slow.", "rates": "Harmonic transition-state theory, on the adsorbates' own modes less a saddle's lowest, with those under 50 cm⁻¹ raised to that, and ideal gases with their full entropy. There's no tunnelling, and equivalent paths count once. Diffusion and a molecule's landing in its adsorbed state are assumed to have no barrier. An atom joins or leaves a solid, with no barrier, as a bare adatom. On a flat face a lone one usually lies well above the solid, so the last ligand may leave more easily at a real step or island. A metal atom can also do so with one of the face's O, as at a kink, and in a further run with one halogen. Either can give etching, which may or may not be real. Where DFT's layers of a compound film's own elements, or of Al or Zn, gather into islands, atoms also pass straight between those and the solids, which can speed etching as well as growth, though a step's values are a lone adatom's. Other atoms first have to leave theirs.", "simulation": "Our own mean-field rate equations, with 15 sites a nm² and nothing fitted to measurements, ran from the clean face for up to 100 cycles. Residues can go on building up for thousands, so even a growth that isn't marked as still changing may later fall, or stop. By-products never return, one with a metal, Si or B but no C or H leaves no faster than its vapour pressure in that functional allows (where it isn't also a reactant, and the calculated solids and 100 Pa of O2 can make it up; RPBE's is often many powers of ten above the others', and can give false etching), and the face keeps its structure. In a cycle, residues stay on top and block the face, and a solid that their chemical potentials favour is only noted. The precursor was also run by itself, on the steps that all its cycles on this face share, and once more with its metal's carbides, nitrides, oxides and phosphides free to grow and one atomic layer of the film within reach. Any carbon of its own can also become graphite, with no barrier, in a third such run, and in no other. In those three its own O, and its N except on a nitride, are crowded as its other fragments are. No other solid has a surface of its own, so the model can miss the growth of an oxide that ends a real window. The cycles ended sooner only where they repeated exactly, or were very slow to integrate. Any others are marked as still changing if their deposit varied by over 5% plus 0.005 atoms a nm² in the last 30, unless they swing. A swing's mean can depend on the time steps. Si or B that nothing takes up stays adsorbed, so its dose limits itself by assumption. Bare foreign adatoms that are under 1e-20 a site name no solid, unless the face also holds islands of them, or bare carbon chains.", "crowding": "A fragment's binding weakens as in DFT's layers of it, or of one with the same two or more atoms other than H, and steeply beyond the densest, which a small cell can make too sharp for a large ligand. Any other, and NH3, is raised by the layer's spreading pressure times its van der Waals footprint, and if it's volatile by at most its binding. Any attraction in DFT's layers is left out, unless single atoms gather into islands. A gas with a calculated vapour pressure counts as volatile above 1e-4 Pa, a sharp switch that can itself start or stop the growth. Only this cycle's own layers lend their curves, so another cycle on this face may crowd the same fragment differently. A molecule that may lie on top of the layer takes almost no room, so one that evaporates slowly can pile up past a layer. A metal complex's saddle is raised as its reactants are, and any other by the mean of its two sides. There are no hydrogen bonds between unlike species, so NH3 and H2O are hindered too much. In 5678 of our rev-vdW-DF2 calculations of a fragment or a saddle in a layer of another, made after this rule was chosen, the mean rise was 0.52 eV, and 0.80 eV by this rule, whose mean error was 0.50 eV (77% of the rises' mean size). 40% of those layers were of O, CO, Cl or F, and 75% on pure metals. A full layer can jam, since a step's products need their whole size in it, which can give a false lack of growth. Growth can be very sensitive to those sizes: making one residue 7% smaller cut one cycle's a hundredfold, and giving fragments that differ only in H their own sizes, in place of one, moved some onsets by over 200 K, in several functionals alike. The model also assumes that H crowds only H, that bare metal atoms crowd only each other, that a co-reactant's own O, N, halogen, Si, B, Al or Zn species crowd only each other (but for O beside a halide or oxide precursor), and that all the rest crowd each other. In DFT's layers those groups do crowd each other. The assumption stands in for a real layer's defects and for reactions on top of it, so the groups' amounts can add up to more than a real face holds. One further run has a single group. B with one or two H or halogens and no layer of its own is assumed to be crowded as B is, since by its footprint a full layer of B could never leave."}, "checks_against_measurements": ["This model missed our pass mark against published processes (70% of each outcome right, and temperatures within 50 K, better than guessing their median and 75% in order). So did an earlier version, whose cases guided its changes. It ran at its own doses, on flat faces, and is fitted to no case, but wasn't built blind to any. Growth counted, self-limited or not, at any temperature that the paper tried, unless one foreign solid stayed favoured. The figures are rev-vdW-DF2's. Its new cases are too few for a pass. Of 6 processes that grew the metal, it grew it in 3, but all of those are just old cases with one more dose. In 6 that grew an oxide or a nitride, it grew no metal, but nothing else either. For 7 precursors, its temperatures of decomposition were a mean 219 K from the published ones (42% of the absolute temperature; +162 K with its sign), or 120 K (23%; +40 K) if their carbon can become graphite, against 85 K for guessing their median. Many of the published ones are only upper bounds, and one is disputed. On the old cases, which are no test of the changes, it grew the metal in 19 of the 24 that did (RPBE in 4, and rev-vdW-DF2 in 2 if every adsorbate crowds every other), and wrongly in 3 of the 11 that didn't. It was off by 78 K (16%; +58 K) in 18 lowest reported temperatures of growth, against 47 K for guessing, and by 267 K (50%; +255 K) in 8 of decomposition, or 126 K (24%; +37 K) with graphite, against 86 K. Temperatures outside 50 to 650 °C count as those ends, and without graphite 9 of the 15 precursors didn't decompose below 650 °C. Most of the processes that grew the metal burn the ligands of Ru, Rh or Ir, and none confirms the model's growth from a chloride, or of a silicide or an aluminide.", "Against the tabulated enthalpies of 26 whole reactions of 12 precursors (halides, carbonyls and RuO₄), for each molecule of precursor, the mean absolute error was 1.57 eV (47% of the mean size) in rev-vdW-DF2, 1.59 (47%) in r²SCAN+rVV10, 1.94 (57%) in optB88-vdW and 1.76 (52%) in RPBE. Every one was too far uphill in every method, so the methods' spread doesn't show this error. VASP repeated three of them in all but RPBE, and was a further 0.05 to 0.36 eV uphill (2% to 13% of the error). In rev-vdW-DF2, 93 differences between them of over 0.3 eV (5.1 on average) were 15% off, and 95% had the right sign. So rev-vdW-DF2 missed our pass mark (0.5 eV and 15%). For 3 that burn two precursors' ligands, the mean absolute error was 5.53 eV (8.9% of the mean size) in rev-vdW-DF2, 4.46 (7.1%) in r²SCAN+rVV10, 5.67 (9.1%) in optB88-vdW and 4.88 (7.8%) in RPBE. So rev-vdW-DF2 missed our pass mark (the same).", "Against 15 barriers of small molecules on Ru, Rh, Ir and NiAl, derived from measurements (three are those of functionals that match molecular beams, one of them RPBE), the mean absolute error was 0.41 eV (46% of the mean size) in rev-vdW-DF2, 0.50 (55%) in r²SCAN+rVV10, 0.35 (39%) in optB88-vdW and 0.16 (18%) in RPBE. On average rev-vdW-DF2 put the 7 from the gas 0.56 eV (77%) too low, the 5 splittings on the surface 0.29 eV (31%) too low and the 3 recombinations 0.28 eV (22%) too high. In rev-vdW-DF2, 29 differences between them of over 0.2 eV (0.87 on average) were 58% off, and 86% had the right sign. So rev-vdW-DF2 missed our pass mark (0.2 eV and 25%, with differences under 50% off and 85% right in sign). RPBE met it. Trends between faces are barely tested. No measured case had a halogen, a precursor or a large ligand, or was on Mo or a silicide.", "Against 9 binding energies of H, O and small molecules on Ru, Rh and Ir, derived from measurements, the mean absolute error was 0.33 eV (29% of the mean size) in rev-vdW-DF2, 0.49 (43%) in r²SCAN+rVV10, 0.33 (29%) in optB88-vdW and 0.29 (25%) in RPBE. In rev-vdW-DF2, all of them were too strong. RPBE's error is mostly that of NH₃ and two alkanes, which it binds too weakly or not at all. In rev-vdW-DF2, 7 differences between them of over 0.2 eV (0.61 on average) were 25% off, and 100% had the right sign. So rev-vdW-DF2 missed our pass mark (0.2 eV and 25%, with differences under 50% off and 85% right in sign). Trends between faces are barely tested. No measured case had a halogen, a precursor or a large ligand, or was on Mo or a compound."], "this_network": {"fragments": 21, "steps": {"with a saddle": 17, "with no saddle on their lowest proposed path": 3, "with an estimated top": 3, "dropped, since a fragment of theirs falls apart by itself": 4}, "layers": 4}, "how_steps_are_given": "Each functional's list is the reaction energy and the barrier (electronic, in eV), and log10 of the rate constant per second at 200, 300 and 400 °C. All are for the bare face, and count from reactants that lie apart, so crowding changes them. A rate is the constant times each reactant's coverage, and a landing's is for one site at its dose's pressure. The bonds and the prefactor are rev-vdW-DF2's, and the prefactor goes with the electronic barrier at 300 °C. The lists of fastest steps rank only scissions, chosen transfers and desorption, and not additions or most other reverse steps, which may be faster.", "cycle": {"simulation": "rev-vdW-DF2's at 325 °C", "outcome": "self-limited growth", "its last cycle's balance for each Mo atom, to two figures, without traces but with side reactions, which an endless supply of gas can make huge": "22 MoCl5(g) + 2 B2H6(g) + 1.1 BH3(g) → Mo(s) + 21 MoCl4(g) + 4.3 BCl3(g) + 0.051 BHCl2(g) + 0.89 BH2Cl(g) + 6.1 Cl2(g) + 6.9 H2(g)", "doubt": "For its gases to leave at 325 °C, the model's crowding has to weaken their binding: MoCl4's by at least 3.7 eV and Cl2's by at least 4.5 eV. On a real face they may stay, or react in another way.", "route": "One closed route along that cycle's net flows, for one unit of Mo. Others run beside it, so its net reaction needn't be the balance.", "net": {"reaction": "MoCl5(g) + 5/6 B2H6(g) → Mo(s) + 5/3 BCl3(g) + 5/2 H2(g)", "electronic energy, and free energy at 200, 300 and 400 °C with each gas at 1 bar, in eV": {"rev-vdW-DF2": [-1.65, -3.19, -3.44, -3.7], "r²SCAN+rVV10": [-1.45, -2.98, -3.24, -3.49], "optB88-vdW": [-1.41, -2.94, -3.2, -3.45], "RPBE": [-1.46, -2.99, -3.24, -3.5]}, "agreement": "The functionals agree on the sign at 300 °C, where they differ by up to 0.24 eV, or 7% of its mean size.", "by_other_methods": {"about": "Enthalpy at 298 K, partly from measurement. The gases and the solid's free atoms are in each method, in Gaussians, with rev-vdW-DF2's vibrations. The atoms condense by their elements' measured enthalpies of sublimation (CRC Handbook, 2000), and a compound forms from its elements in rev-vdW-DF2. It has no spin–orbit coupling, whose lowering of a heavy atom would put deposition further downhill. No rate or simulation uses it. Against the tabulated enthalpies of 12 reductions of gaseous halides and oxides by H₂, the mean absolute error was 0.46 eV (20% of the mean size) in ωB97M-V, 0.55 (23%) in ωB97M(2) and 0.35 (15%) in CCSD(T). So ωB97M-V missed our pass mark (0.5 eV and 15%). On the 26 reactions by which the slabs' methods were checked, the mean absolute error was 0.72 eV (21% of the mean size) in ωB97M-V, 0.85 (25%) in ωB97M(2) and 0.32 (9.4%) in CCSD(T). On the 3 that burn ligands, the mean absolute error was 1.68 eV (2.7% of the mean size) in ωB97M-V, 1.68 (2.7%) in ωB97M(2) and 0.32 (2.1%) in CCSD(T) (on the 1 that gave a value). No scored case had Rh or Ir.", "enthalpy_at_25_°C_eV": {"CCSD(T)": -3.39, "ωB97M-V": -3.5, "ωB97M(2)": -3.01}}}, "doses": [{"dose": "MoCl5", "sum": "MoCl5(g) + 5/3 B* → Mo(s) + 5/3 BCl3(g)", "steps": [{"step": "MoCl5(g) → MoCl5*", "rev-vdW-DF2": [-7.03, 0.0, 3.7, 3.6, 3.6], "r²SCAN+rVV10": [-7.63, 0.0, 3.7, 3.6, 3.6], "optB88-vdW": [-6.9, 0.0, 3.7, 3.6, 3.6], "RPBE": [-4.84, 0.0, 3.7, 3.6, 3.6]}, {"step": "MoCl5* → MoCl2* + 3 Cl*, with no saddle by assumption", "note": "Many starts of MoCl5* fell apart as they relaxed on the learned potential PET-MAD, so the simulation lets it split and rejoin with no saddle, beside any path that has one. DFT didn't test that.", "reaction_energy_eV": {"rev-vdW-DF2": -3.47, "r²SCAN+rVV10": -3.67, "optB88-vdW": -3.5, "RPBE": -3.93}}, {"step": "MoCl2* → MoCl* + Cl*", "rev-vdW-DF2": [-0.35, 0.17, 11.2, 11.5, 11.7], "r²SCAN+rVV10": [-0.43, 0.12, 11.7, 11.9, 12.1], "optB88-vdW": [-0.35, 0.17, 11.2, 11.5, 11.7], "RPBE": [-0.48, 0.14, 11.5, 11.7, 11.9], "bonds_at_the_saddle": "Mo–Cl 2.72 Å", "log10_prefactor": 13.0}, {"step": "MoCl* → Mo* + Cl*", "rev-vdW-DF2": [-0.07, 0.25, 10.2, 10.7, 11.0], "r²SCAN+rVV10": [-0.05, 0.3, 9.7, 10.2, 10.6], "optB88-vdW": [-0.1, 0.22, 10.5, 10.9, 11.2], "RPBE": [-0.13, 0.24, 10.3, 10.8, 11.1], "bonds_at_the_saddle": "Mo–Cl 2.88 Å", "log10_prefactor": 12.9}, {"step": "Cl* + B* → BCl*", "times": "5/3", "rev-vdW-DF2": [0.77, 0.79, 4.3, 5.7, 6.7], "r²SCAN+rVV10": [0.88, 0.88, 3.3, 4.9, 6.0], "optB88-vdW": [0.8, 0.82, 3.9, 5.4, 6.5], "RPBE": [0.81, 0.85, 3.6, 5.2, 6.3], "bonds_at_the_saddle": "B–Cl 2.16 Å", "log10_prefactor": 12.6}, {"step": "BCl* + 2 Cl* → BCl3*", "times": "5/3", "note": "No minimum was found for BCl2*, whose pieces stand for it.", "rev-vdW-DF2": [3.07, 3.1, -20.7, -14.9, -10.9], "r²SCAN+rVV10": [3.36, 3.39, -23.8, -17.5, -13.0], "optB88-vdW": [3.05, 3.07, -20.4, -14.7, -10.6], "RPBE": [3.08, 3.13, -21.0, -15.1, -11.0], "bonds_at_the_saddle": "Cl–B 2.10 Å", "log10_prefactor": 12.3}, {"step": "BCl3* → BCl3(g)", "times": "5/3", "rev-vdW-DF2": [2.36, 2.36, -8.2, -4.0, -1.0], "r²SCAN+rVV10": [2.66, 2.66, -11.4, -6.6, -3.3], "optB88-vdW": [2.32, 2.32, -7.8, -3.7, -0.8], "RPBE": [1.3, 1.3, 3.1, 5.3, 6.9], "log10_prefactor": 16.8}, {"step": "Mo* → Mo(s)", "reaction_energy_eV": {"rev-vdW-DF2": -0.52, "r²SCAN+rVV10": -0.58, "optB88-vdW": -0.5, "RPBE": -0.5}}]}, {"dose": "B2H6", "sum": "5/6 B2H6(g) → 5/2 H2(g) + 5/3 B*", "steps": [{"step": "B2H6(g) → 2 BH3*", "times": "5/6", "rev-vdW-DF2": [-3.72, 0.0, 5.2, 5.1, 5.1], "r²SCAN+rVV10": [-4.08, 0.0, 5.2, 5.1, 5.1], "optB88-vdW": [-3.35, 0.0, 5.2, 5.1, 5.1], "RPBE": [-2.64, 0.0, 5.2, 5.1, 5.1]}, {"step": "BH3* → BH2* + H*", "times": "5/3", "rev-vdW-DF2": [-0.64, 0.03, 13.0, 13.1, 13.1], "r²SCAN+rVV10": [-0.73, 0.03, 13.0, 13.1, 13.1], "optB88-vdW": [-0.65, 0.05, 13.0, 13.0, 13.1], "RPBE": [-0.7, 0.04, 13.0, 13.1, 13.1], "bonds_at_the_saddle": "B–H 1.68 Å", "log10_prefactor": 13.3}, {"step": "BH2* → BH* + H*", "times": "5/3", "rev-vdW-DF2": [-0.11, 0.36, 10.1, 10.7, 11.0], "r²SCAN+rVV10": [-0.17, 0.35, 10.2, 10.8, 11.1], "optB88-vdW": [-0.13, 0.37, 9.9, 10.5, 10.9], "RPBE": [-0.14, 0.35, 10.2, 10.7, 11.1], "bonds_at_the_saddle": "B–H 1.79 Å", "log10_prefactor": 13.8}, {"step": "BH* → B* + H*", "times": "5/3", "rev-vdW-DF2": [-0.02, 0.39, 9.4, 10.1, 10.5], "r²SCAN+rVV10": [-0.1, 0.36, 9.7, 10.3, 10.7], "optB88-vdW": [-0.02, 0.42, 9.1, 9.8, 10.3], "RPBE": [-0.04, 0.39, 9.5, 10.1, 10.6], "bonds_at_the_saddle": "B–H 1.79 Å", "log10_prefactor": 13.5}, {"step": "2 H* → H2*", "times": "5/2", "rev-vdW-DF2": [1.09, 1.13, 1.6, 3.8, 5.3], "r²SCAN+rVV10": [1.22, 1.23, 0.1, 2.6, 4.3], "optB88-vdW": [1.1, 1.15, 1.4, 3.6, 5.1], "RPBE": [1.1, 1.13, 1.5, 3.7, 5.2], "bonds_at_the_saddle": "H–H 1.11 Å", "log10_prefactor": 13.7}, {"step": "H2* → H2(g)", "times": "5/2", "rev-vdW-DF2": [0.44, 0.44, 10.3, 11.0, 11.5], "r²SCAN+rVV10": [0.57, 0.57, 8.9, 9.9, 10.5], "optB88-vdW": [0.41, 0.41, 10.6, 11.3, 11.8], "RPBE": [0.27, 0.27, 12.1, 12.5, 12.8], "log10_prefactor": 14.9}]}]}, "competing_reactions": {"fastest_steps_of_each_reactant_and_ligand": {"MoCl5*": [{"step": "MoCl5* → MoCl2* + 3 Cl*, with no saddle by assumption", "values": "as above"}, {"step": "MoCl5* → MoCl4* + Cl*", "note": "In DFT further bonds parted beyond its top.", "rev-vdW-DF2": [-1.16, 0.0, 12.3, 12.3, 12.3], "r²SCAN+rVV10": [-1.27, 0.0, 12.5, 12.5, 12.4], "optB88-vdW": [-1.25, 0.0, 12.3, 12.3, 12.3], "RPBE": [-1.3, 0.0, 12.4, 12.4, 12.4], "bonds_at_the_saddle": "Mo–Cl 2.58 Å", "log10_prefactor": 12.3}, {"step": "MoCl5* + B* → MoCl4* + BCl*", "note": "In DFT further bonds parted beyond its top.", "rev-vdW-DF2": [-0.39, 1.21, -0.3, 2.0, 3.5], "r²SCAN+rVV10": [-0.39, 1.35, -1.7, 0.8, 2.5], "optB88-vdW": [-0.44, 1.17, 0.1, 2.3, 3.8], "RPBE": [-0.48, 1.02, 1.7, 3.6, 5.0], "bonds_at_the_saddle": "Mo–Cl 2.60 Å, Cl–B 2.25 Å", "log10_prefactor": 12.6}, {"step": "MoCl5* → MoCl5(g)", "rev-vdW-DF2": [7.03, 7.03, -55.7, -42.9, -33.9], "r²SCAN+rVV10": [7.63, 7.63, -62.2, -48.2, -38.4], "optB88-vdW": [6.9, 6.9, -54.4, -41.8, -32.9], "RPBE": [4.84, 4.84, -32.4, -23.6, -17.5], "log10_prefactor": 18.9}], "BH3*": [{"step": "BH3* → BH2* + H*", "values": "as above"}, {"step": "BH3* → BH3(g)", "rev-vdW-DF2": [2.88, 2.88, -14.2, -8.9, -5.1], "r²SCAN+rVV10": [3.12, 3.12, -16.8, -11.0, -6.9], "optB88-vdW": [2.64, 2.64, -11.7, -6.8, -3.4], "RPBE": [2.29, 2.29, -7.9, -3.7, -0.7], "log10_prefactor": 16.4}, {"step": "BH3* + Cl* → BH2* + HCl*", "rev-vdW-DF2": [2.14, -16.3, -10.9, -7.0], "r²SCAN+rVV10": [2.27, 3.08, -18.1, -12.3, -8.2], "optB88-vdW": [2.16, 2.86, -15.7, -10.3, -6.5], "RPBE": [2.08, 2.71, -14.1, -9.0, -5.4], "bonds_at_the_saddle": "B–H 3.06 Å, H–Cl 1.32 Å", "log10_prefactor": 14.8}]}, "the_precursor_alone": {"about": "One dose and purge of the precursor on the clean face at 400 °C, in rev-vdW-DF2's simulation.", "gases_given_off_less_taken_up_per_nm2": {"MoCl5(g)": -400, "MoCl4(g)": 400, "Cl2(g)": 200, "Cl(g)": 0.008}, "left_on_each_nm2": {"Cl*": 11}, "doubt": "For its gases to leave at 400 °C, the model's crowding has to weaken their binding: MoCl4's by at least 3.4 eV and Cl2's by at least 4.3 eV. On a real face they may stay, or react in another way.", "one_of_its_routes": "MoCl5(g) → MoCl4(g) + 1/2 Cl2(g)", "steps": [{"step": "MoCl5(g) → MoCl5*", "values": "as above"}, {"step": "MoCl5* → MoCl4* + Cl*", "values": "as above"}, {"step": "MoCl4* → MoCl4(g)", "rev-vdW-DF2": [5.97, 5.97, -44.8, -33.9, -26.3], "r²SCAN+rVV10": [6.21, 6.21, -47.5, -36.1, -28.2], "optB88-vdW": [5.9, 5.9, -44.1, -33.3, -25.8], "RPBE": [3.86, 3.86, -22.4, -15.4, -10.5], "log10_prefactor": 18.5}, {"step": "2 Cl* → Cl2(g)", "times": "1/2", "note": "No minimum was found for Cl2*, whose pieces stand for it.", "rev-vdW-DF2": [6.57, 6.57, -53.7, -41.7, -33.2], "r²SCAN+rVV10": [7.18, 7.18, -60.2, -47.0, -37.8], "optB88-vdW": [6.62, 6.62, -54.3, -42.1, -33.6], "RPBE": [5.96, 5.96, -47.2, -36.3, -28.6], "log10_prefactor": 16.1}]}, "by_thermodynamics": {"about": "Each reactant's most favourable overall reaction by itself or with the film, whatever its rate, among the calculated solids and this network's gases, by rev-vdW-DF2's free energy at 300 °C.", "MoCl5": {"reaction": "3/2 Mo(s) + MoCl5(g) → 5/2 MoCl2(s)", "electronic energy, and free energy at 200, 300 and 400 °C with each gas at 1 bar, in eV": {"rev-vdW-DF2": [-3.11, -1.89, -1.65, -1.41], "r²SCAN+rVV10": [-3.41, -2.19, -1.95, -1.71], "optB88-vdW": [-3.35, -2.12, -1.88, -1.64], "RPBE": [-1.74, -0.52, -0.28, -0.04]}, "agreement": "The functionals agree on the sign at 300 °C, where they differ by up to 1.67 eV, or 116% of its mean size."}, "B2H6": {"reaction": "2 Mo(s) + B2H6(g) → 2 MoB(s) + 3 H2(g)", "electronic energy, and free energy at 200, 300 and 400 °C with each gas at 1 bar, in eV": {"rev-vdW-DF2": [-2.15, -3.48, -3.68, -3.89], "r²SCAN+rVV10": [-2.09, -3.41, -3.61, -3.82], "optB88-vdW": [-1.77, -3.1, -3.3, -3.51], "RPBE": [-1.76, -3.09, -3.29, -3.5]}, "agreement": "The functionals agree on the sign at 300 °C, where they differ by up to 0.39 eV, or 11% of its mean size."}}, "decomposition_in_the_gas": {"method": "Single points in Gaussian bases in our DFT code, on PBE0-D3(BJ) structures, for the single steps that a search with the learned potential OrbMol-v2 found likeliest. Saddles have transition-state theory's rates, and bonds that break without one a ceiling, from rejoining at every collision. The rates are for 10 Pa of the vapour in 100 Pa of N2, and are forward ones alone, so less is lost where the products rejoin. Surfaces, chains and routes of several steps aren't counted, and can be far faster. Against 5 measured rates of silanes' and aluminium alkyls' eliminations at high pressure, the rates were off by a mean factor of 18.1 in ωB97M-V, 19.8 in PBE0-D3(BJ) and 86.0 in r²SCAN-D4. As free-energy barriers, in ωB97M-V, 8 differences between them of over 0.2 eV (0.68 on average) were 29% off, and 100% had the right sign. So ωB97M-V missed our pass mark (tenfold, with differences under 50% off and 85% right in sign). No transition metal's rate was checked, nor the slowing at low pressure. These rates aren't in the simulation.", "MoCl5": {"fastest_at_400_°C": "MoCl5 → MoCl4 + Cl", "log10 of a ceiling on the calculated channels' forward rate per second at 200, 300 and 400 °C": {"ωB97M-V": [-2.2, 0.4, 2.0], "PBE0-D3(BJ)": [-3.7, -0.8, 1.1], "r²SCAN-D4": [-5.9, -2.4, -0.1], "ωB97M(2)": [-4.0, -1.0, 0.9], "CCSD(T)": [-3.0, -0.3, 1.5]}}, "B2H6": {"fastest_at_400_°C": "BH3 → BH + H2", "doubts": ["These are the rates of the route through single BH3 alone, and neither the vapour's rate nor a ceiling on it: at 300 °C it's mostly oligomers, which may decompose far faster by themselves.", "The splitting of B2H6 isn't counted as decomposition. In ωB97M-V, under 0.1% of the formula units in 10 Pa are single BH3 at 100 °C, and 12.3% at 400 °C. The total lacks their reactions with each other, and the oligomers' own channels."], "log10 of the calculated channels' forward rate per second at 200, 300 and 400 °C": {"ωB97M-V": [-31.9, -23.5, -17.6], "PBE0-D3(BJ)": [-34.6, -25.7, -19.4], "r²SCAN-D4": [-33.9, -25.1, -19.0], "ωB97M(2)": [-32.9, -24.3, -18.2], "CCSD(T)": [-30.6, -22.4, -16.6]}}}}, "simulated_growth": {"about": "Simulated every 25 °C. Growth is the metal's atoms a nm² in the last cycle, and counts from 0.15. It's unlimited, as in chemical vapour deposition, if it's over 30 or if a dose of the precursor by itself still deposits over a quarter as much after 200 to 1,900 s of it, on the shared steps, which lack any traps or routes that this cycle's add. That deposit may then still be changing, by tenfold or more. What one reactant deposits otherwise is named at about that share, and etching is a net loss of the metal. Such rates assume an endless supply of gas. Self-limited growth needn't be saturated, since the cycle may clear the residues that stop a reactant by itself. A window is where growth is self-limited, the metal's share of the deposit is within 9 at.% of the film's, the precursor doesn't go on depositing with its residues, and no foreign solid is named. One is named only if it's favoured at the end of every dose (in unlimited growth, of the precursor's), among the elements and the incomplete set of compounds, nearly all binary, that were calculated. The face also has to hold over one atom a nm² of each of its foreign elements, even if only in whole ligands, so a solid may be favoured within a window too. Of several, the one that gains most for each of its atoms is named, though another may be more stable. Where the cycles swing, and no solid passes that test in all of them, one that passes it in over half of them is named. All four functionals put every checked deposition from a halide, a carbonyl or RuO4 too far uphill, by about half of its enthalpy's mean size, so a lack of growth, or etching, may be false even where they agree.", "doubt": "In the model all sites are alike, and each fragment and top has the best place that was found, so on this face every site can act as the step's edge, and the terraces have no paths of their own. Up to 400 °C the film is etched as MoCl4 in only some functionals (175 and 350 to 400 °C in RPBE), so that may be their error. Near or below the simulated amounts of B*, DFT's layers rebuild the face or react, so their saturation is unsure, and a real face may go on reacting. Whether rev-vdW-DF2 has a window rests on which adsorbates are assumed to crowd each other.", "rev-vdW-DF2": {"outcomes": {"50 to 75 °C": "no growth of Mo, with solid MoCl2 favoured", "100 to 225 °C": "no growth of Mo", "250 to 650 °C": "self-limited growth"}, "°C": [100, 150, 200, 250, 300, 350, 400], "Mo in a cycle": [0, 0, 0, 1.2, 5.5, 5.8, 5.8], "Mo from the precursor alone": [0, 0, 0, 0, 0, 0, -0.026], "at_225_°C_where_the_cycles_give_no_growth": {"left_on_each_nm2": {"BCl*": 22, "Cl*": 9.2, "B*": 1.7, "H*": 0.67}, "most_limiting_step": "BCl* + 2 Cl* → BCl3*, in the dose and purge of MoCl5. Its barrier on the bare face is 3.10 eV. Made ten times faster both ways, it raises the growth a few cycles later from 0.084 to 3.8, the most of 14 tried that pile up no residue. Over the last 20 of 200 more cycles the mean growth is 3.8 with that haste, and 0.084 without."}}, "r²SCAN+rVV10": {"outcomes": {"50 to 100 °C": "no growth of Mo, with solid MoCl2 favoured", "125 to 250 °C": "no growth of Mo", "275 to 650 °C": "self-limited growth"}, "°C": [100, 150, 200, 250, 300, 350, 400], "Mo in a cycle": [0, 0, 0, 0.047, 5.1, 5.6, 5.8], "Mo from the precursor alone": [0, 0, 0, 0, 0, 0, 0], "where_the_layer_swings_from_cycle_to_cycle_so_that_the_last_ones'_mean_is_given": "250 °C", "at_250_°C_where_the_cycles_give_no_growth": {"left_on_each_nm2": {"BCl*": 23, "Cl*": 9.4, "H*": 4.2, "B*": 1.2}}}, "optB88-vdW": {"outcomes": {"50 °C": "no growth of Mo, with solid MoCl2 favoured", "75 to 200 °C": "no growth of Mo", "225 to 600 °C": "self-limited growth", "625 to 650 °C": "etching"}, "°C": [100, 150, 200, 250, 300, 350, 400], "Mo in a cycle": [0, 0, 0.055, 5.0, 5.4, 5.7, 5.7], "Mo from the precursor alone": [0, 0, 0, 0, 0, 0, -0.068], "where_the_layer_swings_from_cycle_to_cycle_so_that_the_last_ones'_mean_is_given": "225 °C", "at_200_°C_where_the_cycles_give_no_growth": {"left_on_each_nm2": {"BCl*": 22, "Cl*": 8.8, "B*": 1.9, "H*": 0.84}, "most_limiting_step": "BCl* + 2 Cl* → BCl3*, in the dose and purge of MoCl5. Its barrier on the bare face is 3.07 eV. Made ten times faster both ways, it raises the growth a few cycles later from 0.055 to 3.6, the most of 15 tried that pile up no residue. Over the last 20 of 200 more cycles the mean growth is 3.6 with that haste, and 0.055 without."}}, "RPBE": {"outcomes": {"50 to 150 °C": "no growth of Mo, with solid MoCl2 favoured", "175 °C": "etching", "200 °C": "no growth of Mo", "225 to 325 °C": "self-limited growth", "350 to 650 °C": "etching, with solid MoB favoured"}, "°C": [100, 150, 200, 250, 300, 350, 400], "Mo in a cycle": [0, -0.03, -0.073, 3.2, 3.9, -32000, -31000], "Mo from the precursor alone": [0, 0, 0, -0.089, -0.95, -32000, -31000], "at_200_°C_where_the_cycles_give_no_growth": {"left_on_each_nm2": {"BCl*": 21, "Cl*": 7.2, "B*": 3.2, "H*": 0.26}, "most_limiting_step": "BCl* + 2 Cl* → BCl3*, in the dose and purge of MoCl5. Its barrier on the bare face is 3.13 eV. Made ten times faster both ways, it raises the growth a few cycles later from -0.073 to 3.7, the most of 19 tried that pile up no residue. Over the last 20 of 200 more cycles the mean growth is 3.7 with that haste, and -0.073 without."}}, "rev-vdW-DF2, if every adsorbate crowds every other": {"50 to 75 °C": "no growth of Mo, with solid MoCl2 favoured", "100 to 150 °C": "no growth of Mo, with solid MoB favoured", "175 to 200 °C": "no growth of Mo", "225 to 300 °C": "no growth of Mo, with solid MoB favoured", "325 °C": "no growth of Mo, with solid MoB2 favoured", "350 to 375 °C": "no growth of Mo, with solid MoB favoured", "400 to 500 °C": "no growth of Mo", "525 to 625 °C": "etching", "650 °C": "no growth of Mo, with solid MoB2 favoured"}, "rev-vdW-DF2, if a metal atom can join or leave the film with one halogen, as at a kink": {"50 to 75 °C": "no growth of Mo, with solid MoCl2 favoured", "100 to 200 °C": "no growth of Mo", "225 to 550 °C": "self-limited growth", "575 to 650 °C": "etching"}}, "one_simulated_cycle": {"about": "Cycle 100 of rev-vdW-DF2's simulation at 325 °C, on each nm². Only the largest amounts are given.", "doses": [{"dose": "MoCl5", "gases_given_off_less_taken_up": {"MoCl5(g)": -120, "MoCl4(g)": 120, "Cl2(g)": 34, "BCl3(g)": 22}, "left_after_its_purge": {"Cl*": 11, "BCl3*": 2.8}}, {"dose": "B2H6", "gases_given_off_less_taken_up": {"H2(g)": 39, "B2H6(g)": -12, "BH3(g)": -6.3, "BH2Cl(g)": 5.0, "BCl3(g)": 2.3, "BHCl2(g)": 0.28}, "left_after_its_purge": {"B*": 24, "Cl*": 6.5}}]}, "simulated_window_up_to_400_°C": {"rev-vdW-DF2": "250 to 400 °C", "r²SCAN+rVV10": "275 to 400 °C", "optB88-vdW": "225 to 400 °C", "RPBE": "225 to 325 °C", "agreement": "All have one, and share 275 to 325 °C.", "rev-vdW-DF2, if every adsorbate crowds every other": "none", "rev-vdW-DF2, if a metal atom can join or leave the film with one halogen, as at a kink": "225 to 400 °C", "caveat": "Within rev-vdW-DF2's window, a long dose of the precursor by itself favours solid MoCl2. It might go on decomposing on that solid, which the model can't show, so a real window may end far lower.", "solids_within_a_cycle": "At 325 °C rev-vdW-DF2 favours solid MoCl2 after MoCl5, by 0.42 eV an atom; and B after B2H6, by 2.59 eV an atom. The model keeps such atoms on top, for another dose to remove, so a real film may be less pure, or that solid."}}